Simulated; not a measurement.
{"formula": "Cu2OF2", "space_group": "Ibam", "property": "magnetic moments under pressure", "method": {"name": "r²SCAN, from cells of slightly less and more volume with the shape and atoms relaxed, at 0 K", "program": "dft", "known_error": "In our tests of r²SCAN on three strongly magnetic metals, the net moment's fall with pressure was within 12% of the measured one in two of them, but three times too small in YFe₂, and in 29 crystals whose d ln m/d ln V was 1 or more, another meta-GGA found no magnetic order in half, and typically differed by a factor of two in the rest."}, "notes": ["The remaining notes are on the crystal's structure and ground state.", "Without a U, r²SCAN can turn an insulating oxide or halide with moments into a metal.", "r²SCAN can give a metal moments that are too large, or that the real one lacks, and can choose the wrong order."], "caution": "Some of these results are doubtful; see the notes after them.", "structure": {"cell": {"a": 5.128, "b": 8.326, "c": 5.154}, "sites": [["Cu", "8j", 0.2205, 0.1042, 0], ["O", "4a", 0, 0, 0.25], ["F", "8j", 0.09, 0.338, 0]], "relaxed_in": "r²SCAN", "starting_structure": "a calculated one from the Open Quantum Materials Database"}, "values": {"log_moment_slope_with_log_volume": -0.01, "hydrostatic_bulk_modulus_GPa": 93.1}, "ground_state": {"method": "r²SCAN", "program": "dft", "energy_above_hull_meV_per_atom": 213, "magnetic_order": "ferromagnetic"}, "notes_on_the_results": {"notes": ["With 2% less and more volume (steps of 0.02 in ln V), and the shape and atoms relaxed, in the same magnetic order, the pressure changes by +1.97 and −1.76 GPa, which is a bulk modulus of 93.1 GPa. Each 1% of volume changes a by 0.11%, b by 0.38% and c by 0.52%.", "The integral of the spin density's size, which is 0.42 μB per atom, changes by +0.03% when squeezed and by −0.03% when stretched, so d ln m/d ln V is −0.01. The net moment doesn't change.", "A small strain leads to a lower energy, so the structure may be unstable, and these results are for it with its symmetry kept.", "The remaining notes are on the crystal's structure and ground state.", "The crystal lies 213 meV per atom above another structure of this formula, one from our own calculations in space group C2/c.", "The gap depends on the magnetic order: on the k-points of the final runs in r²SCAN, an order with opposed spins at +6.9 meV per Cu has a gap of about 0.5 eV, where the given order has none."]}, "run_times": {"this_property": ["r²SCAN relaxation in a fixed cell, 8 runs (10 atoms, 784 k-points, spin-polarised): from 15 s (3 steps) to 33 s (5 steps) on 16 vCPUs (AMD EPYC), summing to 3.1 min."]}}